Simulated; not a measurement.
{"formula": "DyHoNBr3", "space_group": "C2/m", "property": "relaxed structure and formation energy", "method": {"name": "r²SCAN+rVV10", "program": "our DFT code", "known_error": "On layered crystals in our tests, it missed measured formation enthalpies by 0.08 eV per atom and volumes by 1.9% on average. Its competing phases and elements may have used any of our builds. Put on one zero, their energies agreed within 0.13 meV per atom in nine of ten, but about one magnetic run in fifty ended in another state."}, "notes": ["A learned potential took the relaxation's first steps, and DFT finished it. No distortion of lower symmetry was looked for, except any that an order of spins or orbitals brings, so the crystal may be unstable against one.", "The hull is built from a list of measured and predicted phases of these elements, in the same method. Most of those were relaxed by a learned potential and then loosely by DFT, which in a few left the potential's cell as it was.", "A label such as Br1 counts that element's sites, in the structure's order.", "Our list of phases has no other structure of this formula, so none was compared.", "Dy and Ho are calculated as trivalent, with their 4f electrons held in the core, so those moments and levels are left out. Their PAW files are pslibrary's, regenerated with an added f projector that was set by agreement with VASP.", "Holding 4f in the core leaves false steps in formation energy from one lanthanide to the next. The energy above the hull mostly cancels these steps. A frozen 4f shell overstates the lanthanides' contraction. In our r²SCAN tests against measured cells, insulators' volumes were typically 2% too large with Pr or Nd and 1 to 2% too small with Dy to Tm, against 0.5% too large with Y, La or Lu.", "The gap in r²SCAN+rVV10 is usually too narrow, but the 4f levels that are left out, above all Pr's and Tb's, can really lie inside a wide gap, and make the real one narrower still."], "structure": {"cell": {"a": 16.804, "b": 3.832, "c": 10.969, "beta": 121.45}, "sites": [["Dy", "4i", 0.1344, 0, 0.2862], ["Ho", "4i", 0.4198, 0, 0.0443], ["N", "4i", 0.4263, 0, 0.8466], ["Br", "4i", 0.0484, 0, 0.7407], ["Br", "4i", 0.224, 0, 0.1164], ["Br", "4i", 0.3375, 0, 0.4849]], "relaxed_in": "r²SCAN+rVV10", "before_relaxation": {"source": "a calculated one from the Open Quantum Materials Database", "space_group": "C2/m", "cell": {"a": 18.886, "b": 3.864, "c": 11.82, "beta": 126.59}, "sites": [["Dy", "4i", 0.1355, 0, 0.2842], ["Ho", "4i", 0.4286, 0, 0.0381], ["N", "4i", 0.4254, 0, 0.8467], ["Br", "4i", 0.033, 0, 0.7511], ["Br", "4i", 0.2107, 0, 0.1201], ["Br", "4i", 0.3286, 0, 0.4907]]}}, "values": {"formation_energy_eV_per_atom": -2.145, "energy_above_hull_meV_per_atom": 4, "band_gap_eV": 2.08, "gap_is_direct": false, "least_direct_gap_eV": 2.55, "density_g_per_cm3": 6.41, "volume_Å3_per_atom": 25.11, "magnetic_order_without_4f_moments": "none", "dimensions_of_bonding": 2, "is_polar": false, "nearest_neighbours_Å": {"Ho–N": 2.21, "Dy–N": 2.3, "Ho–Br": 2.86, "Dy–Br": 2.93}, "neighbours": {"Dy": "2 N at 2.30 Å (113° apart) and 5 Br (1 at 2.93, 2 at 2.94 and 2 at 2.99 Å)", "Ho": "2 N at 2.21 and 2.23 Å (84° apart), 5 Br (4 at 2.86 and 1 at 3.76 Å), 1 Ho at 3.31 Å and 4 Dy (2 at 3.71 and 2 at 3.77 Å)", "N": "2 Ho at 2.21 and 2.23 Å and 2 Dy at 2.30 Å", "Br1": "2 Ho at 2.86 Å and 1 Dy at 2.93 Å", "Br2": "3 Ho (2 at 2.86 and 1 at 3.76 Å) and 1 Dy at 2.94 Å", "Br3": "3 Dy (1 at 2.94 and 2 at 2.99 Å)"}, "shortest_distances_of_other_pairs_Å": {"Dy–Dy": 3.83}, "lowest_mixture_of_other_formulas": [{"formula": "Dy2NBr3", "space_group": "P-1", "share_of_atoms": 0.5, "formation_energy_eV_per_atom": -2.15, "structure_is_by_analogy": true}, {"formula": "Ho2NBr3", "space_group": "P-1", "share_of_atoms": 0.5, "formation_energy_eV_per_atom": -2.148, "structure_is_by_analogy": true}], "energy_above_that_mixture_meV_per_atom": 4}, "notes_on_the_results": {"notes": ["Through its 2 N and 5 Br, Dy shares edges with 4 Dy and 4 Ho, and a corner with 1 Ho. Through its 2 N and 5 Br, Ho shares edges with 4 Dy and 5 Ho, and a corner with 1 Dy.", "The strongest bonds, judged by their lengths, form layers, and the shortest contact between those is Br–Br at 3.64 Å.", "The formation energy is relative to hcp Dy (taken without spin, though weak 5d moments would lower that metal by about 20 meV per atom in r²SCAN with 4f frozen), hcp Ho (taken without spin, though weak 5d moments would lower that metal by about 20 meV per atom in r²SCAN with 4f frozen), N₂ molecules and solid Br₂.", "No moments survive from a start with parallel spins.", "The band gap is indirect, from the zone-boundary point k = (0.5, 0.5, 0) to the zone-boundary point k = (1, 0, 0). The least direct gap lies at a point near k = (0.81, 0, −0.12). Here k is in the reciprocal axes of the conventional cell."]}, "run_times": {"relaxation_and_ground_state": ["The learned potential PET-OMat, first guess at the structure, which DFT may not use (12 atoms): 10 s on 4 vCPUs (AMD EPYC).", "Our DFT code, r²SCAN+rVV10 single point (12 atoms, 36 k-points, spin-polarised): 30 s on 4 vCPUs (AMD EPYC).", "Our DFT code, r²SCAN+rVV10 relaxation, 3 runs (12 atoms): from 8 s (36 k-points, 2 steps) to 11 s (36 k-points, 8 steps) on 16 vCPUs (Intel Xeon), summing to 29 s.", "Our DFT code, r²SCAN+rVV10 single point with band energies (12 atoms, 36 k-points, bands at 60 k-points): 8 s on 16 vCPUs (Intel Xeon).", "Our DFT code, r²SCAN+rVV10 single point with band energies, 3 runs (12 atoms, 36 k-points): from 12 s (bands at 11 k-points) to 32 s (bands at 22 k-points) on 4 vCPUs, summing to 60 s.", "Together these used 17 vCPU-minutes."]}}